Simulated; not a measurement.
{"formula": "Ti6FeNi", "space_group": "I4/mmm", "property": "Bader charges", "method": {"name": "r²SCAN, with Bader's analysis of the density", "program": "our DFT code", "known_error": "In our tests on over 100 crystals, our DFT code's and VASP's mean charges of an element differed by 0.01 e in the median, and by about 0.3 e at most, in perchlorates, where our DFT code's match a calculation with all the electrons."}, "notes": ["Sites are numbered by element in the order of the structure's list, and are given only where an element's atoms differ by 0.05 e or more.", "A Bader charge is not an oxidation state: in a salt it's usually smaller, and in an alloy it also counts how the atoms share the space.", "Our own script averages the atoms' charges, and gives any maximum of the density on a bond between two like atoms of a non-metal or metalloid to those atoms.", "Electrons between the atoms, as in an electride, count as an atom's unless the density has a maximum there.", "The remaining notes are on the crystal's structure and ground state.", "r²SCAN puts the magnetic metals Cr, Fe and Co too low in energy beside many of their compounds, so one that has been made can seem unstable, most of all where that element is among its competing phases.", "r²SCAN can give a metal moments that are too large, or that the real one lacks, and can choose the wrong order."], "caution": "The crystal's structure or ground state is in some doubt; see the notes after the results.", "values": {"mean_charges_e": {"Ti": 0.5, "Fe": -1.46, "Ni": -1.53}, "charges_of_unlike_sites_e": {"Ti1": 0.06, "Ti2": 0.72}, "mean_basin_volumes_Å3": {"Ti": 14.2, "Fe": 18.1, "Ni": 17.8}}, "structure": {"cell": {"a": 4.221, "c": 13.592}, "sites": [["Ti", "4e", 0, 0, 0.248], ["Ti", "8g", 0, 0.5, 0.1097], ["Fe", "2a", 0, 0, 0], ["Ni", "2b", 0, 0, 0.5]], "relaxed_in": "r²SCAN", "starting_structure": "a calculated one from the Alexandria database"}, "ground_state": {"method": "r²SCAN", "program": "our DFT code", "energy_above_hull_meV_per_atom": 53, "magnetic_order": "antiferromagnetic", "kind_of_order_is_decided_in_this_method": false}, "notes_on_the_results": {"notes": ["The remaining notes are on the crystal's structure and ground state.", "The magnetic order is undecided, since the lowest states are too close to rank with confidence."]}, "run_times": {"this_property": ["Our DFT code, r²SCAN single point with Bader charges (16 atoms, 392 k-points, spin-polarised): 83 s on 16 vCPUs (AMD EPYC)."]}}